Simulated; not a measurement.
{"formula": "Ca2LaSbO6", "space_group": "P2_1/c", "property": "dielectric response", "method": {"name": "r²SCAN perturbation theory, at 0 K", "program": "dft", "known_error": "In our tests against measurements, in r²SCAN, electronic permittivities of main-group and closed-shell compounds were typically 4% too high (65 crystals), and static ones from 20 to 40 were 16% off (20, mostly measured at room temperature)."}, "notes": ["The indices and the reflectance, at normal incidence, hold well below the gap and above the vibrations, and the polarisability is by Clausius and Mossotti's relation. A single permittivity is a mean over directions, and the single index and the reflectance follow from the mean electronic permittivity. The principal indices are listed lowest first, and the birefringence is their spread.", "Tensors have x along a and y in the plane of a and b, and a Born tensor is that of the atom at its site's listed position, with a row for each direction of the field. An element's sites are numbered in the structure's order.", "The listed frequencies are harmonic, at Γ and transverse, with each degenerate set given once. Stability away from Γ wasn't calculated.", "The values leave out spin–orbit coupling.", "The remaining notes are on the crystal's structure and ground state.", "A real form can lie above another if it is made at high pressure or temperature. DFT can also misrank two forms, as r²SCAN puts rutile above anatase, and hcp Co above bcc.", "The gap in r²SCAN is typically 20 to 30% too narrow, by our tests."], "values": {"static_permittivity": 31.9, "electronic_permittivity": 3.8, "ionic_permittivity": 28.1, "refractive_index": 1.95, "principal_refractive_indices": [1.922, 1.954, 1.969], "birefringence": 0.047, "reflectance_below_the_gap": 0.103, "electronic_polarisability_Å3_per_formula_unit": 16.1, "static_permittivity_tensor": [[19.3, 0, 10.4], [0, 19.6, 0], [10.4, 0, 56.8]], "electronic_permittivity_tensor": [[3.82, 0, 0], [0, 3.88, 0], [0, 0, 3.69]], "born_charges_e": [{"site": "Ca", "mean": 2.39, "tensor": [[2.44, -0.09, -0.03], [-0.19, 2.45, 0.02], [-0.02, 0, 2.29]]}, {"site": "La", "mean": 4.27, "tensor": [[4.12, -0.39, 0.33], [-0.01, 4.62, 0.23], [-0.21, 0.35, 4.06]]}, {"site": "Sb", "mean": 4.87, "tensor": [[4.95, -0.26, -0.38], [0.2, 4.91, 0.08], [0.3, -0.19, 4.75]]}, {"site": "O1", "mean": -2.3, "tensor": [[-2.02, -0.07, -0.03], [-0.17, -1.82, 0.07], [-0.02, 0.07, -3.05]]}, {"site": "O2", "mean": -2.34, "tensor": [[-2.55, 0.77, 0.06], [0.76, -2.69, 0.13], [0.02, 0.05, -1.8]]}, {"site": "O3", "mean": -2.32, "tensor": [[-2.41, -0.62, 0.02], [-0.62, -2.71, 0.19], [-0.03, 0.2, -1.85]]}], "infrared_active_frequencies_cm-1": [50, 72, 94, 108, 111, 137, 150, 160, 171, 176, 195, 198, 203, 215, 256, 262, 281, 291, 305, 313, 342, 346, 353, 371, 402, 418, 457, 541, 542, 545, 548, 602, 602], "permittivity_that_each_adds": [14.3, 1.65, 0.11, 0.16, 1.71, 1.04, 0.14, 1.5, 0.45, 0.19, 0.29, 1.45, 0.05, 0.49, 0.01, 0.07, 0.11, 0.33, 0.03, 0.01, 1.03, 0.55, 0.55, 0.82, 0.1, 0.09, 0.02, 0.13, 0.22, 0.07, 0.19, 0.21, 0.1], "other_optical_frequencies_cm-1": [94, 133, 145, 192, 194, 208, 218, 248, 254, 256, 272, 300, 379, 389, 404, 422, 424, 450, 494, 521, 524, 626, 693, 693], "highest_polar_longitudinal_frequency_cm-1": 702}, "structure": {"cell": {"a": 5.67, "b": 5.984, "c": 10.044, "beta": 124.73}, "sites": [["Ca", "4e", 0.2497, 0.0488, 0.737], ["La", "2a", 0, 0, 0], ["Sb", "2d", 0.5, 0, 0.5], ["O", "4e", 0.1551, 0.0756, 0.278], ["O", "4e", 0.2553, 0.6708, 0.046], ["O", "4e", 0.4191, 0.2249, 0.0838]], "relaxed_in": "r²SCAN", "starting_structure": "a calculated one from the Materials Project"}, "ground_state": {"method": "r²SCAN", "program": "dft", "energy_above_hull_meV_per_atom": 64, "magnetic_order": "none"}, "notes_on_the_results": {"notes": ["Of the 28.1 that the ions add to the mean permittivity, 14.3 comes from the vibration at 50 cm⁻¹ (kinetic energy 41% O, 30% La, 19% Sb and 11% Ca). The polar vibrations' mean frequency, weighted by what each adds and taken over inverse squares, is 66 cm⁻¹.", "The lowest optical vibration's kinetic energy is 41% O, 30% La, 19% Sb and 11% Ca, and the highest one's 100% O.", "The structure's symmetry forbids piezoelectricity.", "The remaining notes are on the crystal's structure and ground state.", "The crystal lies 64 meV per atom above another structure of this formula, one from the Materials Project in space group Pc."]}, "run_times": {"this_property": ["r²SCAN DFPT Γ-point phonons, permittivity and Born charges with their ground state (20 atoms, 36 k-points, further k-points of its own for the field's response): 47 s on 16 vCPUs (AMD EPYC)."]}}